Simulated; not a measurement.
{"formula": "Ba3InSe4Br", "space_group": "I4/mcm", "property": "point defect", "of": {"defect": "Mg on In's site"}, "method": {"name": "DD-RSH-CAM supercell at one k-point, with the atoms held where r²SCAN+rVV10 left them after a search in PBEsol, and corrected for its size", "program": "VASP 6.6.1, with our DFT code for the band gap and the permittivities, and pydefect 0.10.1 for the correction", "known_error": "Four deep acceptors' levels were 0.4 to 1.2 eV deeper than measured."}, "notes": ["Charges from +1 to −1 were calculated, in a supercell of 54 atoms whose images lie 9.7 Å apart. There, at one mean-value k-point, away from Γ, VASP relaxed nine defect structures with PBEsol, and then, with r²SCAN+rVV10, the best at each charge that the defect held. A relaxation stops, often at its first step in the second functional, once it is predicted to gain under 4 meV more in the first or 8 meV in the second, and that gain is counted. One that runs out of steps may have up to 50 meV left. The size correction (after Kumagai and Oba) uses a static permittivity of 16 to 20 by axis.", "VASP then ran DD-RSH-CAM on four of the defect's structures and on the perfect cell, with the atoms held. Those are the states that were stable in r²SCAN or might become so, and the hybrid hasn't tested any other charge. The valence-band top is the perfect cell's highest level, moved by r²SCAN's step from its k-point to the true top, and the gap of 3.7 eV is DD-RSH-CAM's by our DFT code. DD-RSH-CAM's share of exact exchange falls from 100% at short range to 19% at long range, which is the inverse of the crystal's electronic permittivity, and is half way between at 0.4 Å.", "This Mg has no valence electron left to give once the defect's charge is −1, so at +1 the further holes are on the host's atoms. Only the nearest neighbours are listed, so longer bonds may be left out.", "The remaining notes are on the crystal's structure and ground state.", "The gap in r²SCAN+rVV10 is typically 20 to 30% too narrow, by our tests."], "values": {"host_band_gap_eV": 3.72, "stable_charges": [1, -1], "transition_levels": [{"charges": "+1/-1", "above_valence_band_eV": 1.12, "below_conduction_band_eV": 2.61}]}, "structure": {"cell": {"a": 8.663, "c": 14.992}, "sites": [["Ba", "4a", 0, 0, 0.25], ["Ba", "8h", 0.1506, 0.6506, 0], ["In", "4b", 0, 0.5, 0.25], ["Se", "16l", 0.1614, 0.6614, 0.3578], ["Br", "4c", 0, 0, 0]], "relaxed_in": "r²SCAN+rVV10", "starting_structure": "a calculated one from the Open Quantum Materials Database"}, "ground_state": {"method": "r²SCAN+rVV10", "program": "our DFT code", "energy_above_hull_meV_per_atom": 0, "magnetic_order": "none"}, "notes_on_the_results": {"notes": ["As the Fermi level rises through the gap, the defect's charge goes from +1 to −1. (+1/−1) lies 1.12 eV above the valence-band top and 2.61 eV below the conduction-band bottom. It takes more than one electron at once (negative U), and there the charge 0 lies 0.32 eV higher.", "Counting from the valence-band top, the study from r²SCAN+rVV10's energies, in HSE06's gap of 3.1 eV, has (+1/0) at 0.57 eV; (0/−1) at 0.67 eV. That puts (+1/0) 2.58 eV and (0/−1) 2.48 eV below HSE06's conduction-band bottom. That study's energy at a charge of 0 isn't plain r²SCAN's, whose self-interaction tends to spread a carrier. The trapped hole's energy is taken from its orbital, as calculated in the same structure without that carrier.", "At a charge of −1, it has 4 Se at 2.52 Å, where In had 4 Se at 2.55 Å. At a charge of +1, it has 4 Se at 2.48 to 2.64 Å, where In had 4 Se at 2.55 Å, and 2 Se atoms have moved 0.7 to 0.8 Å off their sites, and two Se have formed a bond of 2.39 Å.", "With self-interaction taken out, the study in r²SCAN traps a hole 0.67 eV from the valence-band top, at a charge of 0. Methods can differ by half an eV or more on such a carrier, even on one structure."]}, "run_times": {"this_property": ["Our DFT code, r²SCAN DFPT permittivity and Born charges with their ground state (18 atoms, 32 k-points, further k-points of its own for the field's response): 26 s on 16 vCPUs (AMD EPYC).", "Our DFT code, RPA@r²SCAN dielectric matrix at one q-point with its ground state (18 atoms, 1 k-point, 2,347 empty bands, 100 eV screening cutoff): 78 s on 16 vCPUs (Intel Xeon).", "Our DFT code, DD-RSH-CAM single point (18 atoms, 16 k-points): 91 s on 16 vCPUs (Intel Xeon).", "Our DFT code, DD-RSH-CAM's screened stand-in single point with band energies (18 atoms, 16 k-points, bands at 2 k-points): 3.4 min on 16 vCPUs (Intel Xeon).", "Our DFT code, r²SCAN single point, 2 runs (18 atoms): 13 s (16 k-points) and 21 s (75 k-points) on 4 vCPUs (AMD EPYC).", "Our DFT code, r²SCAN single point with band energies (18 atoms, 16 k-points, bands at 37 k-points): 15 s on 16 vCPUs (AMD EPYC).", "Our DFT code, r²SCAN single point with band energies, 2 runs (18 atoms, 16 k-points): 19 s (bands at 6 k-points) and 26 s (bands at 13 k-points) on 4 vCPUs (AMD EPYC).", "Our DFT code, HSE06 single point with band energies (18 atoms, 16 k-points, bands at 2 k-points): 2.0 min on 16 vCPUs (Intel Xeon).", "Our DFT code, r²SCAN single point with band energies (18 atoms, 32 k-points, bands at 4 k-points): 9 s on 4 vCPUs (AMD EPYC).", "Our DFT code, r²SCAN DFPT Γ-point phonons, permittivity and Born charges with their ground state (18 atoms, 32 k-points, further k-points of its own for the field's response): 92 s on 16 vCPUs (Intel Xeon).", "pydefect, finite-size charge corrections, 16 runs: 2 to 4 s each on 4 vCPUs (AMD EPYC), summing to 42 s.", "Its runs, timed or not, include those on the perfect crystal, and the semilocal search for the defect's structures."]}}